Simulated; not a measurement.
{"formula": "C18H10Cl2N2O2", "space_group": "P-1", "property": "spin–orbit splittings at the band edges", "method": {"name": "r²SCAN with spin–orbit coupling", "program": "dft", "known_error": "In our tests on 11 semiconductors with no atom heavier than tellurium, r²SCAN's split-off energies were typically 5% under the measured ones (in Carrier and Wei, arXiv:cond-mat/0403409), while its gaps are usually too narrow, and its spin splittings have had only one test against measurement (Sakano et al., arXiv:1205.3005)."}, "notes": ["The bands, and so the gap, were made self-consistent with spin–orbit coupling, with no atom moved.", "The crystal has an inversion, which with time reversal keeps every level twofold, so no band's spins are split.", "Coordinates of k are in the reciprocal axes of the conventional cell."], "caution": "The crystal's structure or ground state is in some doubt; see the notes after the results.", "values": {"r²SCAN_gap_without_the_coupling_eV": 1.26, "r²SCAN_gap_with_the_coupling_eV": 1.26, "valence_top_at": "zone-boundary point k = (0.5, 0, 0)", "conduction_bottom_at": "zone-boundary point k = (0, 0, 0.5)", "valence_spin_splitting_meV": 0, "valence_spin_splitting_coefficient_α_eV_Å": 0, "conduction_spin_splitting_meV": 0, "conduction_spin_splitting_coefficient_α_eV_Å": 0}, "structure": {"cell": {"a": 3.686, "b": 6.735, "c": 14.34, "alpha": 99.08, "beta": 96.95, "gamma": 97.33}, "sites": [["C", "2i", 0.0595, 0.4294, 0.2467], ["C", "2i", 0.0732, 0.3924, 0.8849], ["C", "2i", 0.0999, 0.5683, 0.8454], ["C", "2i", 0.1249, 0.7858, 0.1698], ["C", "2i", 0.2099, 0.2601, 0.4576], ["C", "2i", 0.2606, 0.6103, 0.3012], ["C", "2i", 0.2938, 0.7885, 0.2617], ["C", "2i", 0.3903, 0.4617, 0.4547], ["C", "2i", 0.4263, 0.6095, 0.3977], ["H", "2i", 0.0289, 0.2911, 0.2766], ["H", "2i", 0.146, 0.9239, 0.1399], ["H", "2i", 0.2064, 0.3937, 0.9566], ["H", "2i", 0.2351, 0.0963, 0.5723], ["H", "2i", 0.4469, 0.9294, 0.3026], ["O", "2i", 0.012, 0.866, 0.6012], ["N", "2i", 0.3391, 0.2256, 0.5486], ["Cl", "2i", 0.3429, 0.7927, 0.9142]], "relaxed_in": "r²SCAN+rVV10", "starting_structure": "a measured one from the Crystallography Open Database"}, "ground_state": {"method": "r²SCAN+rVV10", "program": "dft", "energy_above_hull_meV_per_atom": 276, "magnetic_order": "none"}, "notes_on_the_results": {"notes": ["Without the coupling, neither edge is a threefold level that lies clear of the other bands, so no split-off energy is given.", "The remaining notes are on the crystal's structure and ground state.", "In our tests on crystals of molecules, so narrow a gap in r²SCAN+rVV10 was typically 25 to 40% narrower than HSE06's, which may itself be too narrow."]}, "run_times": {"this_property": ["r²SCAN single point, 2 runs (34 atoms): 9 s (30 k-points) and 15 s (120 k-points) on 16 vCPUs (AMD EPYC).", "r²SCAN single point with band energies, 2 runs (34 atoms, 30 k-points): 7 s (bands at 52 k-points) and 14 s (bands at 106 k-points) on 16 vCPUs (AMD EPYC).", "r²SCAN+SOC single point with band energies (34 atoms, 30 k-points, with a search for the band edges over many further k-points): 21 s on 16 vCPUs (AMD EPYC).", "Together these used 18 vCPU-minutes."]}}